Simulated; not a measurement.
{"property": "hyperfine couplings of a paramagnetic defect, as ESR and ENDOR would see them", "host": "3C-SiC", "formula": "SiC", "defect": "Co on a site of Si", "symbol": "Co_Si", "charge": 0, "spin_S": "1/2", "method": "Every coupling is calculated by DFT, and not measured, in the plane-wave PAW program VASP 6.6.1 (a patched build), with the tensors as in Szász, Hornos, Marsman and Gali (Phys. Rev. B 88, 075202). Each is under its method's name: the screened hybrid HSE06; DD-PBE0, an unscreened hybrid with a share of 1/ε∞ = 0.153 of exact exchange (with ε∞ from r²SCAN in our DFT code); the meta-GGA r²SCAN; or the GGA PBEsol. With less exact exchange a trapped carrier tends to spread further. The cell has 216 sites, on r²SCAN's lattice from our DFT code, with the Γ point alone, a cutoff of 400 eV and the PAW files C, Co_pv and Si_GW. The starting structure and the spin came from an earlier search over sites, shapes and spins, in r²SCAN and HSE06 in our DFT code. HSE06 relaxed it at that spin, aiming at forces under 0.05 eV/Å. Each method was then made self-consistent at that one structure and spin, from HSE06's orbitals. The contact term includes VASP's perturbative term for the core's polarisation at C and Co, which VASP finds with a GGA's potential in every method. It leaves out the frozen core's polarisation at Si. The calculation is scalar-relativistic, with no spin–orbit coupling, and so has no g shift and no orbital term. It has no vibrations either. Nuclear spins, moments and abundances are from EasySpin's table, after Stone (IAEA INDC(NDS)-0658 and 0650).", "lab_check": "For transition-metal guests' own nuclei, the method missed its check against 28 measured couplings: HSE06's median error in a coupling's size was 39%, with 8 within 30%. DD-PBE0's was 39%, r²SCAN's 51% and PBEsol's 48%. Even the 16 d³ and d⁵ ions of V to Fe, which have little orbital moment, were all too small in size in HSE06, by 30 to 57%. The 5 d⁷ and d⁸ ions of Co, Ni and Cu, whose orbital term is left out, were all too large, by 15 to 216%. For nuclei other than transition-metal guests' own, the method passed its check against 73 measured couplings of 45 centres: HSE06's median error in a coupling's size was 7%, with 65 within 30%. DD-PBE0's was 7%, r²SCAN's 10% and PBEsol's 19%. HSE06's median error in 16 measured quadrupole couplings' sizes was 8%, and 58 of 71 centres had the point group of their source's model. Signs weren't checked, and many of the measured values were read from abstracts or from others' tables. Another 8 measured centres have no finished calculation.", "known_error": "In tests in HSE06 on a few centres, the largest coupling of the atom with the most spin changed by up to 7% in a cell twice as large (5 centres, in SiC, AlN, Si₃N₄ and HfO₂), by up to 3% with a higher cutoff and finer grids (9 centres), and by under 1% when relaxed further (10). In the first two of those tests, weaker couplings changed by up to 11% and 6%. All of those were at the Γ point. For five more centres in smaller cells of InGaZnO₄, In₂O₃ and ZnO, three of them at a mean-value point, the higher cutoff and finer grids changed none by over 4%. In narrower gaps the spin reaches further, and the errors are larger: for Se⁺ in Si, in PBEsol, 512 sites on a mesh changed the nearest Si's coupling by about 20%, and a weaker one by over a factor of two. Each PAW file was tested on a few small radicals or free ions, against all-electron X2C in PySCF in the same functional, with the coupling's operator by our own code. Each isotope below has VASP's error in a for the worst test with s-like spin, and for the worst with pure p or d spin, whose a comes from polarisation alone, where there was such a test. Those errors are percentages of the all-electron HSE06 value, and a positive one lies on the side away from zero. With p or d spin, much of r²SCAN's and PBEsol's difference from HSE06 in a is this error in the core's treatment, so b and the atoms' spins compare the functionals more fairly. The field gradients weren't tested in that way. Quadrupole couplings of B, Zn, Ga, Ge and In may be somewhat off. Searching 47 defects again, with three times the random moves, found a state that was over 0.1 eV lower at 5 of their 154 stable charges (3%), all in oxides.", "definitions": "Couplings are for H = S·A·I, with the state's whole spin S, and include the sign of the isotope's magnetic moment. The isotropic part a is the contact term. The axial part b is half of the dipolar principal value of largest size, so an axial tensor has a + 2b along its axis and a − b across it. At g = 2, 28.0 MHz splits a line by 1 mT. Vzz is the electric field gradient's principal value of largest size, and η is |Vxx − Vyy|/|Vzz|. In the methods other than HSE06, b and Vzz are from the principal values whose axes lie nearest to HSE06's. An atom's spin is the net spin, in electrons, of all the space that is nearer to it than to any other atom, so a vacancy's is shared among its neighbours. The parts by angular momentum are those within its PAW sphere, which misses much of a diffuse orbital and can take in some of a neighbour's. Places are in Å from the defect's middle. They and the axes are in the Cartesian frame of the primitive cell below. A small v is a vacancy.", "notes": ["In PBEsol most of the spin has spread or moved to other atoms than HSE06's, as when the level falls in a band, so the values there aren't of the same state.", "Spin lies in the d shell of Co. Except in high-spin d⁵ and octahedral d³, the missing orbital term can change its couplings by up to a factor of three, or even their sign.", "No mesh was run in this host to show the one k-point's error. In most centres in 4H-SiC a mesh moves some shell's coupling by over a tenth in PBEsol, so some here are probably as rough."], "structure_in_HSE06": {"in_words": "One Co lies on a 4-fold site of Si, with 4 C at 1.93 to 1.94 Å.", "atoms_as_element_x_y_z_spin": ["Co 0.00 0.00 0.00 1.42", "C -1.05 1.14 -1.14 -0.14", "C 1.14 1.14 1.06 -0.17", "C 1.14 -1.06 -1.14 -0.17", "C -1.11 -1.12 1.12 0.10"]}, "spin_on_all_atoms_by_element": {"HSE06": {"C": -0.48, "Co": 1.42, "Si": 0.06}, "DD-PBE0": {"C": -0.1, "Co": 1.02, "Si": 0.08}, "r²SCAN": {"C": 0.1, "Co": 0.81, "Si": 0.09}, "PBEsol": {"C": 0.29, "Co": 0.48, "Si": 0.23}}, "isotopes": {"⁵⁹Co": {"I": "7/2", "γ/2π_MHz/T": 10.077, "Q_barn": 0.42, "natural_abundance_percent": 100.0, "tests_on_radicals": {"with pure d spin": {"all_electron_a_in_HSE06_MHz": -307, "VASP's_error_percent": {"HSE06": 6, "r²SCAN": 34, "PBEsol": 7}}}}, "¹³C": {"I": "1/2", "γ/2π_MHz/T": 10.708, "natural_abundance_percent": 1.07, "tests_on_radicals": {"with s-like spin": {"all_electron_a_in_HSE06_MHz": 288, "VASP's_error_percent": {"HSE06": 1, "r²SCAN": 9, "PBEsol": 5}}, "with pure p spin": {"all_electron_a_in_HSE06_MHz": 83.2, "VASP's_error_percent": {"HSE06": 5, "r²SCAN": 40, "PBEsol": 19}}, "VASP's_error_in_b_in_HSE06_percent": 3}}, "²⁹Si": {"I": "1/2", "γ/2π_MHz/T": -8.465, "natural_abundance_percent": 4.6832, "tests_on_radicals": {"with s-like spin": {"all_electron_a_in_HSE06_MHz": -416, "VASP's_error_percent": {"HSE06": 1, "r²SCAN": -5, "PBEsol": 2}}, "with pure p spin": {"all_electron_a_in_HSE06_MHz": -145, "VASP's_error_percent": {"HSE06": 3, "r²SCAN": -15, "PBEsol": 8}}, "VASP's_error_in_b_in_HSE06_percent": -1}}}, "about_the_shells": "No symmetry was imposed on the runs. The approximate point group has those of the crystal's operations that keep the nearby atoms within 0.07 Å (0.2 Å in a flexible network, if its bonds match), and the main spins and their couplings within 15%, in HSE06 or on a mesh if one was run. Spins and tensors are averaged over it, since the supercell and its k-point often have less symmetry than the defect. Where they split like nuclei by more than that, the group found is too low. A shell is the nuclei of one element that lie about as far from the defect's middle and whose principal values match within about 5% of the largest, by symmetry or by chance. Its values are their mean, and its place, neighbours and axis are those of one of them. Only the defect's own atoms, those with the most spin and the most strongly coupled are given, and none that lies nearly as close to the defect's image in the next cell. The values are for one frozen structure, whose spin can be gathered on fewer atoms than ESR finds. A real centre that hops or tunnels between like distortions shows their average, and one on another of the host's sites may differ.", "approximate_point_group": "Cs", "shells": [{"nucleus": "⁵⁹Co", "count": 1, "role": "the defect's own and the one with the most spin in HSE06", "place_Å": "0.00 0.00 0.00", "neighbours": "4 C at 1.93 to 1.94 Å", "spin_on_each_atom": {"HSE06": 1.424, "DD-PBE0": 1.02, "r²SCAN": 0.807, "PBEsol": 0.481}, "spin_in_its_sphere_in_HSE06": {"s": 0.011, "p": 0.007, "d": 1.329}, "isotropic_a_MHz": {"DD-PBE0": -66.8, "r²SCAN": -54.0}, "core's_part_of_a_in_HSE06_MHz": -347, "axial_b_MHz": {"HSE06": 123, "DD-PBE0": 125, "r²SCAN": 94.5, "PBEsol": 93.5}, "principal_values_in_HSE06_MHz": [-205, 184, -168], "axis_of_b_in_HSE06": "-0.57 -0.58 0.58", "quadrupole_coupling_eQVzz/h_MHz": {"HSE06": -101, "DD-PBE0": -102, "r²SCAN": -99.9, "PBEsol": -74.2}, "η_in_HSE06": 0.08}, {"nucleus": "¹³C", "count": 2, "place_Å": "1.14 1.14 1.06", "from_the_nearest_atom_with_the_most_spin_Å": 1.93, "neighbours": "3 Si at 1.87 to 1.90 Å and 1 Co at 1.93 Å", "spin_on_each_atom": {"HSE06": -0.166, "DD-PBE0": -0.074, "r²SCAN": -0.025, "PBEsol": 0.01}, "spin_in_its_sphere_in_HSE06": {"s": -0.009, "p": -0.099}, "isotropic_a_MHz": {"DD-PBE0": -23.8, "r²SCAN": -12.9}, "core's_part_of_a_in_HSE06_MHz": 19.4, "axial_b_MHz": {"HSE06": -15.2, "DD-PBE0": -8.06, "r²SCAN": -4.99, "PBEsol": -1.78}, "principal_values_in_HSE06_MHz": [-73.4, -31.6, -23.9], "axis_of_b_in_HSE06": "0.50 0.49 0.71"}, {"nucleus": "¹³C", "count": 1, "place_Å": "-1.05 1.14 -1.14", "from_the_nearest_atom_with_the_most_spin_Å": 1.93, "neighbours": "3 Si at 1.86 to 1.90 Å and 1 Co at 1.93 Å", "spin_on_each_atom": {"HSE06": -0.14, "DD-PBE0": -0.052, "r²SCAN": -0.009, "PBEsol": 0.027}, "spin_in_its_sphere_in_HSE06": {"s": -0.008, "p": -0.086}, "isotropic_a_MHz": {"DD-PBE0": -17.8, "r²SCAN": -7.53}, "core's_part_of_a_in_HSE06_MHz": 16.7, "axial_b_MHz": {"DD-PBE0": -6.74, "r²SCAN": -4.74, "PBEsol": -2.3}, "principal_values_in_HSE06_MHz": [-63.0, -27.8, -19.4], "axis_of_b_in_HSE06": "0.77 -0.45 0.45"}, {"nucleus": "¹³C", "count": 1, "place_Å": "-1.11 -1.12 1.12", "from_the_nearest_atom_with_the_most_spin_Å": 1.94, "neighbours": "3 Si at 1.85 to 1.86 Å and 1 Co at 1.94 Å", "spin_on_each_atom": {"HSE06": 0.096, "DD-PBE0": 0.123, "r²SCAN": 0.13, "PBEsol": 0.129}, "spin_in_its_sphere_in_HSE06": {"s": 0.005, "p": 0.04}, "isotropic_a_MHz": {"DD-PBE0": 28.9, "r²SCAN": 33.8}, "core's_part_of_a_in_HSE06_MHz": -8.38, "axial_b_MHz": {"HSE06": 12.4, "DD-PBE0": 13.7, "r²SCAN": 15.0}, "principal_values_in_HSE06_MHz": [52.9, 15.6, 15.6], "axis_of_b_in_HSE06": "0.54 0.60 -0.60"}, {"nucleus": "²⁹Si", "count": 2, "place_Å": "2.21 0.04 -2.21", "from_the_nearest_atom_with_the_most_spin_Å": 3.13, "neighbours": "4 C at 1.87 to 1.89 Å", "spin_on_each_atom": {"HSE06": 0.012, "DD-PBE0": 0.013, "r²SCAN": 0.014, "PBEsol": 0.016}, "spin_in_its_sphere_in_HSE06": {"s": 0.003, "p": 0.006}, "isotropic_a_MHz": {"DD-PBE0": -21.1, "r²SCAN": -19.4}, "axial_b_MHz": {"HSE06": -1.64, "DD-PBE0": -1.67, "r²SCAN": -1.75, "PBEsol": -1.3}, "principal_values_in_HSE06_MHz": [-27.5, -23.0, -22.2], "axis_of_b_in_HSE06": "0.56 0.64 -0.53"}, {"nucleus": "²⁹Si", "count": 1, "place_Å": "0.04 2.21 -2.21", "from_the_nearest_atom_with_the_most_spin_Å": 3.13, "neighbours": "4 C at 1.86 to 1.89 Å", "spin_on_each_atom": {"HSE06": 0.014, "DD-PBE0": 0.015, "r²SCAN": 0.015, "PBEsol": 0.018}, "spin_in_its_sphere_in_HSE06": {"s": 0.003, "p": 0.006, "d": 0.001}, "isotropic_a_MHz": {"DD-PBE0": -19.6, "r²SCAN": -17.4}, "axial_b_MHz": {"HSE06": -1.7, "DD-PBE0": -1.7, "r²SCAN": -1.74, "PBEsol": -1.25}, "principal_values_in_HSE06_MHz": [-26.3, -21.5, -20.8], "axis_of_b_in_HSE06": "0.67 0.52 -0.52"}, {"nucleus": "²⁹Si", "count": 2, "place_Å": "2.20 -2.15 0.00", "from_the_nearest_atom_with_the_most_spin_Å": 3.08, "neighbours": "4 C at 1.88 to 1.90 Å", "spin_on_each_atom": {"HSE06": -0.001, "DD-PBE0": 0.001, "r²SCAN": 0.003, "PBEsol": 0.005}, "spin_in_its_sphere_in_HSE06": {"s": 0.001, "p": 0.001, "d": -0.003}, "isotropic_a_MHz": {"DD-PBE0": -8.29, "r²SCAN": -8.2}, "axial_b_MHz": {"HSE06": -0.8, "DD-PBE0": -0.55, "r²SCAN": -0.54, "PBEsol": 0.1}, "principal_values_in_HSE06_MHz": [-11.1, -10.1], "axis_of_b_in_HSE06": "0.74 -0.54 -0.40"}, {"nucleus": "²⁹Si", "count": 2, "place_Å": "0.01 -2.16 -2.20", "from_the_nearest_atom_with_the_most_spin_Å": 3.08, "neighbours": "4 C at 1.88 to 1.90 Å", "spin_on_each_atom": {"HSE06": -0.001, "DD-PBE0": 0.001, "r²SCAN": 0.002, "PBEsol": 0.004}, "spin_in_its_sphere_in_HSE06": {"s": 0.001, "p": 0.001, "d": -0.003}, "isotropic_a_MHz": {"DD-PBE0": -6.07, "r²SCAN": -5.86}, "axial_b_MHz": {"HSE06": -0.82, "DD-PBE0": -0.54, "r²SCAN": -0.48, "PBEsol": 0.02}, "principal_values_in_HSE06_MHz": [-9.56, -8.33], "axis_of_b_in_HSE06": "-0.46 0.54 0.70"}], "agreement_between_methods": {"about": "Each is against HSE06. The overlap is 1 − Σ|s − s′|/Σ(|s| + |s′|) over all atoms, and is 1 where their spins are the same. The counts and the mean are over the shells above that have a principal value of 5 MHz or more in HSE06, and the mean is of the changes' sizes, in the principal value whose axis lies nearest to that of HSE06's largest.", "DD-PBE0": {"overlap_of_the_atoms'_spins": 0.79, "shells_with_the_same_sign_of_a": "8 of 8", "same_strongest_shell": true, "mean_change_in_the_largest_principal_value_percent": 25}, "r²SCAN": {"overlap_of_the_atoms'_spins": 0.64, "shells_with_the_same_sign_of_a": "8 of 8", "same_strongest_shell": true, "mean_change_in_the_largest_principal_value_percent": 36}, "PBEsol": {"overlap_of_the_atoms'_spins": 0.43, "shells_with_the_same_sign_of_a": "8 of 8", "same_strongest_shell": true, "mean_change_in_the_largest_principal_value_percent": 59}}, "host_crystal": {"space_group": "F-43m", "primitive_cell_Å": ["2.1783 -2.1783 0.0000", "-2.1783 0.0000 -2.1783", "2.1783 2.1783 0.0000"], "supercell_matrix": [[-3, 0, 3], [-3, 0, -3], [-3, -6, -3]]}, "run_times": ["a rough start in PBEsol or PBEsol+U, an HSE06 relaxation, and the couplings in HSE06 and then in the three other methods, in VASP (216 atoms): 10,696 s on 16 vCPUs (Intel Xeon)."]}